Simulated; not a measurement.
{"film": "Mo", "face": "Mo(110)", "precursor": "Mo(PhEt)2", "co_reactants": ["(CH3)2NNH2"], "abbreviations": {"PhEt": "ethylbenzene, C8H10"}, "about": "A calculated cycle of thermal atomic layer deposition (ALD), in growth on one face of the film itself, so it says nothing of nucleation on another material. Its values are calculated, and use a measurement only where they say so. The precursor and the process may never have been tried, and volatility wasn't calculated. * marks an adsorbed species, (g) a gas and (s) a solid. Formulas show which atoms are joined, and no multiple bonds.", "caveat": "In rev-vdW-DF2's tests of this slab with Cl, CO and an adatom, a finer k-mesh than the energies' moved an energy of adsorption by up to 0.03 eV (1.5%), a wider cell (where the site was the same) by 0.02 eV (0.8%), and more held layers by 0.02 eV (0.9%), where the percentages are of those energies' mean size. ", "series": ["Thermal ALD on Mo(110) with (CH3)2NNH2, in which the metal's precursor changes", "Thermal ALD on Mo(110) from Mo(PhEt)2, in which the co-reactant changes", "Thermal ALD from Mo(PhEt)2 and (CH3)2NNH2, in which the film or its face changes"], "conditions": "Mo(PhEt)2 at 10 Pa for 2 s, then (CH3)2NNH2 at 100 Pa for 10 s, each followed by 5 s in vacuum.", "method": {"slab": "The slab was cut from the crystal at rev-vdW-DF2's lattice (a = 3.149 Å), and is 6.7 Å thick, with its lowest 50% of atoms held.", "dft": "Plane-wave PAW DFT in our DFT code. Each adsorbed fragment and each step was calculated alone on a slab about 11 to 14 Å wide. Learned potentials proposed poses and paths, and rev-vdW-DF2 gave the structures and the adsorbates' harmonic vibrations. r²SCAN+rVV10, optB88-vdW and RPBE are single points on those. optB88-vdW is close kin to rev-vdW-DF2, so their agreement shows little. RPBE has no dispersion, and can leave a molecule unbound on those structures, which acts as a false barrier to its landing, so its kinetics means little for bulky precursors.", "network": "The steps were listed by rule: the loss of each ligand, the scissions of small fragments, chosen transfers of H and of ligands, and the ways to volatile products. A step outside that list may be faster. A metal complex or silane that any of our cycles doses is taken only in the pose in which it lands, even where a step makes it on the face. Some have a form that is lower by 0.2 to about 2 eV, so such a step can be far too slow. A larger ligand breaks down only by the one or two routes that a rough search with the learned potential PET-MAD found easiest, and takes H in one order. That choice matters: for one Ru precursor, adding other cycles' carbon fragments cut the growth 7 to 600 times, and the precursor's own deposition thousands of times.", "rates": "Harmonic transition-state theory, on the adsorbates' own modes less a saddle's lowest, with those under 50 cm⁻¹ raised to that, and ideal gases with their full entropy. There's no tunnelling, and equivalent paths count once. Diffusion and a molecule's landing in its adsorbed state are assumed to have no barrier. An atom joins or leaves a solid, with no barrier, as a bare adatom. On a flat face a lone one usually lies well above the solid, so the last ligand may leave more easily at a real step or island. A metal atom can also do so with one of the face's O, as at a kink, and in a further run with one halogen. Either can give etching, which may or may not be real. Where DFT's layers of a compound film's own elements, or of Al or Zn, gather into islands, atoms also pass straight between those and the solids, which can speed etching as well as growth, though a step's values are a lone adatom's. Other atoms first have to leave theirs.", "simulation": "Our own mean-field rate equations, with 15 sites a nm² and nothing fitted to measurements, ran from the clean face for up to 100 cycles. Residues can go on building up for thousands, so even a growth that isn't marked as still changing may later fall, or stop. By-products never return, one with a metal, Si or B but no C or H leaves no faster than its vapour pressure in that functional allows (where it isn't also a reactant, and the calculated solids and 100 Pa of O2 can make it up; RPBE's is often many powers of ten above the others', and can give false etching), and the face keeps its structure. In a cycle, residues stay on top and block the face, and a solid that their chemical potentials favour is only noted. The precursor was also run by itself, on the steps that all its cycles on this face share, and once more with its metal's carbides, nitrides, oxides and phosphides free to grow and one atomic layer of the film within reach. Any carbon of its own can also become graphite, with no barrier, in a third such run, and in no other. In those three its own O, and its N except on a nitride, are crowded as its other fragments are. No other solid has a surface of its own, so the model can miss the growth of an oxide that ends a real window. The cycles ended sooner only where they repeated exactly, or were very slow to integrate. Any others are marked as still changing if their deposit varied by over 5% plus 0.005 atoms a nm² in the last 30, unless they swing. A swing's mean can depend on the time steps. Bare foreign adatoms that are under 1e-20 a site name no solid, unless the face also holds islands of them, or bare carbon chains.", "crowding": "A fragment's binding weakens as in DFT's layers of it, or of one with the same two or more atoms other than H, and steeply beyond the densest, which a small cell can make too sharp for a large ligand. Any other, and NH3, is raised by the layer's spreading pressure times its van der Waals footprint, and if it's volatile by at most its binding. Any attraction in DFT's layers is left out, unless single atoms gather into islands. A gas with a calculated vapour pressure counts as volatile above 1e-4 Pa, a sharp switch that can itself start or stop the growth. Only this cycle's own layers lend their curves, so another cycle on this face may crowd the same fragment differently. A molecule that may lie on top of the layer takes almost no room, so one that evaporates slowly can pile up past a layer. A metal complex's saddle is raised as its reactants are, and any other by the mean of its two sides. There are no hydrogen bonds between unlike species, so NH3 and H2O are hindered too much. In 5678 of our rev-vdW-DF2 calculations of a fragment or a saddle in a layer of another, made after this rule was chosen, the mean rise was 0.52 eV, and 0.80 eV by this rule, whose mean error was 0.50 eV (77% of the rises' mean size). 40% of those layers were of O, CO, Cl or F, and 75% on pure metals. A full layer can jam, since a step's products need their whole size in it, which can give a false lack of growth. Growth can be very sensitive to those sizes: making one residue 7% smaller cut one cycle's a hundredfold, and giving fragments that differ only in H their own sizes, in place of one, moved some onsets by over 200 K, in several functionals alike. The model also assumes that H crowds only H, that bare metal atoms crowd only each other, that a co-reactant's own O, N, halogen, Si, B, Al or Zn species crowd only each other (but for O beside a halide or oxide precursor), and that all the rest crowd each other. In DFT's layers those groups do crowd each other. The assumption stands in for a real layer's defects and for reactions on top of it, so the groups' amounts can add up to more than a real face holds. One further run has a single group. Where a layer was calculated in two cells, and its lone fragment binds more strongly in the wider one than in the narrower, that gain is left out, as is any smaller repulsion."}, "checks_against_measurements": ["This model missed our pass mark against published processes (70% of each outcome right, and temperatures within 50 K, better than guessing their median and 75% in order). So did an earlier version, whose cases guided its changes. It ran at its own doses, on flat faces, and is fitted to no case, but wasn't built blind to any. Growth counted, self-limited or not, at any temperature that the paper tried, unless one foreign solid stayed favoured. The figures are rev-vdW-DF2's. Its new cases are too few for a pass. Of 6 processes that grew the metal, it grew it in 3, but all of those are just old cases with one more dose. In 6 that grew an oxide or a nitride, it grew no metal, but nothing else either. For 7 precursors, its temperatures of decomposition were a mean 219 K from the published ones (42% of the absolute temperature; +162 K with its sign), or 120 K (23%; +40 K) if their carbon can become graphite, against 85 K for guessing their median. Many of the published ones are only upper bounds, and one is disputed. On the old cases, which are no test of the changes, it grew the metal in 19 of the 24 that did (RPBE in 4, and rev-vdW-DF2 in 2 if every adsorbate crowds every other), and wrongly in 3 of the 11 that didn't. It was off by 78 K (16%; +58 K) in 18 lowest reported temperatures of growth, against 47 K for guessing, and by 267 K (50%; +255 K) in 8 of decomposition, or 126 K (24%; +37 K) with graphite, against 86 K. Temperatures outside 50 to 650 °C count as those ends, and without graphite 9 of the 15 precursors didn't decompose below 650 °C. Most of the processes that grew the metal burn the ligands of Ru, Rh or Ir, and none confirms the model's growth from a chloride, or of a silicide or an aluminide.", "Against the tabulated enthalpies of 26 whole reactions of 12 precursors (halides, carbonyls and RuO₄), for each molecule of precursor, the mean absolute error was 1.57 eV (47% of the mean size) in rev-vdW-DF2, 1.59 (47%) in r²SCAN+rVV10, 1.94 (57%) in optB88-vdW and 1.76 (52%) in RPBE. Every one was too far uphill in every method, so the methods' spread doesn't show this error. VASP repeated three of them in all but RPBE, and was a further 0.05 to 0.36 eV uphill (2% to 13% of the error). In rev-vdW-DF2, 93 differences between them of over 0.3 eV (5.1 on average) were 15% off, and 95% had the right sign. So rev-vdW-DF2 missed our pass mark (0.5 eV and 15%). For 3 that burn two precursors' ligands, the mean absolute error was 5.53 eV (8.9% of the mean size) in rev-vdW-DF2, 4.46 (7.1%) in r²SCAN+rVV10, 5.67 (9.1%) in optB88-vdW and 4.88 (7.8%) in RPBE. So rev-vdW-DF2 missed our pass mark (the same).", "Against 15 barriers of small molecules on Ru, Rh, Ir and NiAl, derived from measurements (three are those of functionals that match molecular beams, one of them RPBE), the mean absolute error was 0.41 eV (46% of the mean size) in rev-vdW-DF2, 0.50 (55%) in r²SCAN+rVV10, 0.35 (39%) in optB88-vdW and 0.16 (18%) in RPBE. On average rev-vdW-DF2 put the 7 from the gas 0.56 eV (77%) too low, the 5 splittings on the surface 0.29 eV (31%) too low and the 3 recombinations 0.28 eV (22%) too high. In rev-vdW-DF2, 29 differences between them of over 0.2 eV (0.87 on average) were 58% off, and 86% had the right sign. So rev-vdW-DF2 missed our pass mark (0.2 eV and 25%, with differences under 50% off and 85% right in sign). RPBE met it. Trends between faces are barely tested. No measured case had a halogen, a precursor or a large ligand, or was on Mo or a silicide.", "Against 9 binding energies of H, O and small molecules on Ru, Rh and Ir, derived from measurements, the mean absolute error was 0.33 eV (29% of the mean size) in rev-vdW-DF2, 0.49 (43%) in r²SCAN+rVV10, 0.33 (29%) in optB88-vdW and 0.29 (25%) in RPBE. In rev-vdW-DF2, all of them were too strong. RPBE's error is mostly that of NH₃ and two alkanes, which it binds too weakly or not at all. In rev-vdW-DF2, 7 differences between them of over 0.2 eV (0.61 on average) were 25% off, and 100% had the right sign. So rev-vdW-DF2 missed our pass mark (0.2 eV and 25%, with differences under 50% off and 85% right in sign). Trends between faces are barely tested. No measured case had a halogen, a precursor or a large ligand, or was on Mo or a compound."], "this_network": {"fragments": 80, "steps": {"with a saddle": 114, "with no saddle on their lowest proposed path": 1, "with an estimated top": 4}, "layers": 12}, "how_steps_are_given": "Each functional's list is the reaction energy and the barrier (electronic, in eV), and log10 of the rate constant per second at 200, 300 and 400 °C. All are for the bare face, and count from reactants that lie apart, so crowding changes them. A rate is the constant times each reactant's coverage, and a landing's is for one site at its dose's pressure. The bonds and the prefactor are rev-vdW-DF2's, and the prefactor goes with the electronic barrier at 300 °C. The lists of fastest steps rank only scissions, chosen transfers and desorption, and not additions or most other reverse steps, which may be faster.", "cycle": {"simulation": "rev-vdW-DF2's at 400 °C", "outcome": "no growth of Mo, with solid C favoured", "route": "A closed route for one unit of film, which doesn't run at any useful rate. It's pieced together from the commonest steps in any of that simulation's cycles, with a preference for taking up a co-reactant and for ordinary by-products.", "net": {"reaction": "Mo(PhEt)2(g) + 22/3 (CH3)2NNH2(g) → Mo(s) + 22/3 CH3NCH2(g) + 22/3 HCN(g) + 26/3 CH4(g)", "electronic energy, and free energy at 200, 300 and 400 °C with each gas at 1 bar, in eV": {"rev-vdW-DF2": [5.11, -8.25, -10.67, -13.07], "r²SCAN+rVV10": [5.9, -7.46, -9.88, -12.29], "optB88-vdW": [4.03, -9.33, -11.74, -14.15], "RPBE": [0.31, -13.05, -15.46, -17.87]}, "agreement": "The functionals agree on the sign at 300 °C, where they differ by up to 5.58 eV, or 47% of its mean size.", "by_other_methods": {"about": "Enthalpy at 298 K, partly from measurement. The gases and the solid's free atoms are in each method, in Gaussians, with rev-vdW-DF2's vibrations. The atoms condense by their elements' measured enthalpies of sublimation (CRC Handbook, 2000), and a compound forms from its elements in rev-vdW-DF2. It has no spin–orbit coupling, whose lowering of a heavy atom would put deposition further downhill. No rate or simulation uses it. Against the tabulated enthalpies of 12 reductions of gaseous halides and oxides by H₂, the mean absolute error was 0.46 eV (20% of the mean size) in ωB97M-V, 0.55 (23%) in ωB97M(2) and 0.35 (15%) in CCSD(T). So ωB97M-V missed our pass mark (0.5 eV and 15%). On the 26 reactions by which the slabs' methods were checked, the mean absolute error was 0.72 eV (21% of the mean size) in ωB97M-V, 0.85 (25%) in ωB97M(2) and 0.32 (9.4%) in CCSD(T). On the 3 that burn ligands, the mean absolute error was 1.68 eV (2.7% of the mean size) in ωB97M-V, 1.68 (2.7%) in ωB97M(2) and 0.32 (2.1%) in CCSD(T) (on the 1 that gave a value). No scored case had Rh or Ir.", "enthalpy_at_25_°C_eV": {"CCSD(T)": 0.86, "ωB97M-V": 1.67, "ωB97M(2)": 1.89}}}, "doses": [{"dose": "Mo(PhEt)2", "sum": "Mo(PhEt)2(g) + 44/3 H* → Mo(s) + 26/3 CH4(g) + 11/3 C2*", "steps": [{"step": "Mo(PhEt)2(g) → Mo(PhEt)2*", "rev-vdW-DF2": [-2.2, 0.0, 3.7, 3.6, 3.6], "r²SCAN+rVV10": [-2.51, 0.0, 3.7, 3.6, 3.6], "optB88-vdW": [-2.11, 0.0, 3.7, 3.6, 3.6], "RPBE": [0.21, 0.21, -3.6, -3.2, -2.9]}, {"step": "Mo(PhEt)2* → Mo(cyclo[C(CHCH3)CHCHCHCHCH])(PhEt)* + H*", "rev-vdW-DF2": [-3.53, 0.38, 10.5, 11.1, 11.5], "r²SCAN+rVV10": [-3.86, 0.4, 10.4, 10.9, 11.4], "optB88-vdW": [-3.21, 0.44, 9.9, 10.5, 11.0], "RPBE": [-2.18, 0.46, 9.7, 10.4, 10.9], "bonds_at_the_saddle": "C–H 1.47 Å", "log10_prefactor": 14.4}, {"step": "Mo(cyclo[C(CHCH3)CHCHCHCHCH])(PhEt)* → Mo(PhEt)* + cyclo[C(CHCH3)CHCHCHCHCH]*", "rev-vdW-DF2": [-0.51, 0.75, 4.5, 6.1, 7.2], "r²SCAN+rVV10": [-0.55, 0.85, 3.5, 5.2, 6.5], "optB88-vdW": [-0.59, 0.53, 6.9, 8.1, 8.9], "RPBE": [-0.69, 0.08, 11.6, 12.0, 12.2], "bonds_at_the_saddle": "Mo–C 2.95 Å", "log10_prefactor": 12.7}, {"step": "Mo(PhEt)* → Mo(cyclo[C(CHCH3)CHCHCHCHCH])* + H*", "rev-vdW-DF2": [-0.53, 0.46, 9.0, 9.6, 10.1], "r²SCAN+rVV10": [-0.67, 0.41, 9.6, 10.1, 10.5], "optB88-vdW": [-0.4, 0.55, 8.1, 8.9, 9.4], "RPBE": [-0.12, 0.72, 6.2, 7.3, 8.1], "bonds_at_the_saddle": "C–H 1.44 Å", "log10_prefactor": 13.7}, {"step": "Mo(cyclo[C(CHCH3)CHCHCHCHCH])* → Mo* + cyclo[C(CHCH3)CHCHCHCHCH]*", "rev-vdW-DF2": [-0.16, 0.58, 7.0, 8.1, 8.9], "r²SCAN+rVV10": [-0.16, 0.63, 6.5, 7.7, 8.5], "optB88-vdW": [-0.22, 0.49, 8.0, 8.9, 9.6], "RPBE": [-0.3, 0.49, 8.0, 8.9, 9.6], "bonds_at_the_saddle": "Mo–C 2.98 Å", "log10_prefactor": 13.2}, {"step": "cyclo[C(CHCH3)CHCHCHCHCH]* → cyclo[C(CHCH2)CHCHCHCHCH]* + H*", "times": "2", "rev-vdW-DF2": [-0.69, 0.33, 10.6, 11.0, 11.3], "r²SCAN+rVV10": [-0.75, 0.36, 10.3, 10.8, 11.1], "optB88-vdW": [-0.66, 0.39, 9.9, 10.5, 10.8], "RPBE": [-0.6, 0.41, 9.8, 10.3, 10.7], "bonds_at_the_saddle": "C–H 1.52 Å", "log10_prefactor": 13.9}, {"step": "cyclo[C(CHCH2)CHCHCHCHCH]* → cyclo[C(CHCH)CHCHCHCHCH]* + H*", "times": "2", "rev-vdW-DF2": [-0.29, 0.62, 7.9, 8.8, 9.5], "r²SCAN+rVV10": [-0.33, 0.67, 7.3, 8.4, 9.1], "optB88-vdW": [-0.23, 0.65, 7.5, 8.5, 9.3], "RPBE": [-0.22, 0.66, 7.4, 8.5, 9.2], "bonds_at_the_saddle": "C–H 1.67 Å", "log10_prefactor": 14.3}, {"step": "cyclo[C(CHCH)CHCHCHCHCH]* → cyclo[C(CCH)CHCHCHCHCH]* + H*", "times": "2", "rev-vdW-DF2": [-0.64, 0.48, 9.3, 10.0, 10.5], "r²SCAN+rVV10": [-0.74, 0.46, 9.4, 10.1, 10.6], "optB88-vdW": [-0.57, 0.56, 8.5, 9.3, 9.9], "RPBE": [-0.62, 0.51, 8.9, 9.7, 10.2], "bonds_at_the_saddle": "C–H 1.48 Å", "log10_prefactor": 14.2}, {"step": "cyclo[C(CCH)CHCHCHCHCH]* → cyclo[C(CCH)CCHCHCHCH]* + H*", "times": "2", "rev-vdW-DF2": [0.17, 1.01, 3.8, 5.4, 6.6], "r²SCAN+rVV10": [0.15, 1.07, 3.1, 4.9, 6.1], "optB88-vdW": [0.18, 1.07, 3.1, 4.9, 6.1], "RPBE": [0.2, 1.06, 3.2, 4.9, 6.2], "bonds_at_the_saddle": "C–H 1.57 Å", "log10_prefactor": 14.3}, {"step": "cyclo[C(CCH)CCHCHCHCH]* → cyclo[C(C)CCHCHCHCH]* + CH*", "times": "2", "rev-vdW-DF2": [-0.04, 1.12, 1.8, 3.8, 5.2], "r²SCAN+rVV10": [-0.11, 1.16, 1.3, 3.4, 4.8], "optB88-vdW": [-0.08, 1.12, 1.8, 3.8, 5.2], "RPBE": [-0.06, 1.15, 1.5, 3.5, 5.0], "bonds_at_the_saddle": "C–C 2.04 Å", "log10_prefactor": 13.6}, {"step": "cyclo[C(C)CCHCHCHCH]* → CCHCHCHCHCC*", "times": "2", "rev-vdW-DF2": [-0.69, 0.92, 3.9, 5.6, 6.7], "r²SCAN+rVV10": [-0.86, 0.89, 4.2, 5.8, 6.9], "optB88-vdW": [-0.68, 0.97, 3.3, 5.1, 6.3], "RPBE": [-0.73, 0.92, 3.9, 5.5, 6.7], "bonds_at_the_saddle": "C–C 1.89 Å", "log10_prefactor": 13.6}, {"step": "CCHCHCHCHCC* → CCHCHCCHCC* + H*", "times": "2", "rev-vdW-DF2": [-0.28, 0.6, 8.3, 9.2, 9.9], "r²SCAN+rVV10": [-0.36, 0.61, 8.2, 9.1, 9.8], "optB88-vdW": [-0.27, 0.66, 7.6, 8.6, 9.4], "RPBE": [-0.26, 0.65, 7.7, 8.8, 9.5], "bonds_at_the_saddle": "C–H 1.61 Å", "log10_prefactor": 14.4}, {"step": "CCHCHCCHCC* → CHCCHCC* + CHC*", "times": "2", "rev-vdW-DF2": [-0.62, 0.95, 4.0, 5.6, 6.7], "r²SCAN+rVV10": [-0.67, 0.96, 3.9, 5.5, 6.6], "optB88-vdW": [-0.53, 1.09, 2.5, 4.4, 5.7], "RPBE": [-0.6, 1.09, 2.5, 4.3, 5.6], "bonds_at_the_saddle": "C–C 1.80 Å", "log10_prefactor": 13.9}, {"step": "CHCCHCC* → CHCCH* + C2*", "times": "2", "rev-vdW-DF2": [-0.47, 0.92, 3.7, 5.3, 6.5], "r²SCAN+rVV10": [-0.61, 0.87, 4.2, 5.7, 6.8], "optB88-vdW": [-0.46, 0.97, 3.2, 4.9, 6.1], "RPBE": [-0.43, 1.02, 2.7, 4.5, 5.7], "bonds_at_the_saddle": "C–C 2.06 Å", "log10_prefactor": 13.4}, {"step": "CHCCH* → CHC* + CH*", "times": "2", "rev-vdW-DF2": [-0.78, 0.51, 7.9, 8.9, 9.5], "r²SCAN+rVV10": [-0.92, 0.51, 8.0, 8.9, 9.6], "optB88-vdW": [-0.83, 0.51, 8.0, 9.0, 9.6], "RPBE": [-0.83, 0.5, 8.1, 9.0, 9.6], "bonds_at_the_saddle": "C–C 1.96 Å", "log10_prefactor": 13.4}, {"step": "CHC* → C2* + H*", "times": "4", "rev-vdW-DF2": [-0.15, 1.0, 3.8, 5.5, 6.6], "r²SCAN+rVV10": [-0.21, 1.02, 3.6, 5.3, 6.5], "optB88-vdW": [-0.14, 1.05, 3.3, 5.1, 6.3], "RPBE": [-0.1, 1.05, 3.3, 5.0, 6.3], "bonds_at_the_saddle": "C–H 1.39 Å", "log10_prefactor": 14.3}, {"step": "C2* → 2 C*", "times": "7/3", "rev-vdW-DF2": [0.13, 1.78, -5.2, -2.0, 0.3], "r²SCAN+rVV10": [0.1, 1.82, -5.6, -2.3, 0.1], "optB88-vdW": [0.21, 1.78, -5.1, -1.9, 0.4], "RPBE": [0.35, 1.74, -4.7, -1.5, 0.7], "bonds_at_the_saddle": "C–C 2.06 Å", "log10_prefactor": 13.7}, {"step": "C* + H* → CH*", "times": "14/3", "rev-vdW-DF2": [0.01, 1.12, 1.5, 3.6, 5.0], "r²SCAN+rVV10": [0.03, 1.21, 0.5, 2.7, 4.3], "optB88-vdW": [-0.04, 1.13, 1.4, 3.5, 4.9], "RPBE": [-0.16, 1.9, 3.9, 5.3], "bonds_at_the_saddle": "C–H 1.53 Å", "log10_prefactor": 13.4}, {"step": "CH* + H* → CH2*", "times": "26/3", "rev-vdW-DF2": [0.77, 0.94, 3.1, 4.8, 6.1], "r²SCAN+rVV10": [0.85, 1.01, 2.4, 4.3, 5.6], "optB88-vdW": [0.77, 0.97, 2.8, 4.6, 5.9], "RPBE": [0.75, 0.93, 3.2, 4.9, 6.2], "bonds_at_the_saddle": "C–H 1.51 Å", "log10_prefactor": 13.1}, {"step": "CH2* + H* → CH3*", "times": "26/3", "rev-vdW-DF2": [0.24, 0.89, 3.0, 4.7, 5.9], "r²SCAN+rVV10": [0.32, 1.0, 1.8, 3.7, 5.0], "optB88-vdW": [0.21, 0.9, 2.9, 4.6, 5.8], "RPBE": [0.2, 0.89, 3.0, 4.7, 5.9], "bonds_at_the_saddle": "C–H 1.59 Å", "log10_prefactor": 12.5}, {"step": "CH3* + H* → CH4*", "times": "26/3", "rev-vdW-DF2": [0.81, 1.49, -2.4, 0.4, 2.4], "r²SCAN+rVV10": [0.96, 1.61, -3.6, -0.6, 1.6], "optB88-vdW": [0.68, 1.48, -2.3, 0.5, 2.5], "RPBE": [0.33, 1.39, -1.3, 1.3, 3.2], "bonds_at_the_saddle": "C–H 1.37 Å", "log10_prefactor": 13.6}, {"step": "CH4* → CH4(g)", "times": "26/3", "rev-vdW-DF2": [0.12, 0.12, 11.2, 11.2, 11.2], "r²SCAN+rVV10": [0.16, 0.16, 10.8, 10.9, 10.9], "optB88-vdW": [0.16, 0.16, 10.8, 10.9, 11.0], "RPBE": [-0.08, 0.0, 13.0, 13.0, 12.7], "log10_prefactor": 12.3}, {"step": "Mo* → Mo(s)", "reaction_energy_eV": {"rev-vdW-DF2": -1.12, "r²SCAN+rVV10": -1.18, "optB88-vdW": -1.03, "RPBE": -0.99}}]}, {"dose": "(CH3)2NNH2", "sum": "22/3 (CH3)2NNH2(g) + 11/3 C2* → 22/3 CH3NCH2(g) + 22/3 HCN(g) + 44/3 H*", "steps": [{"step": "(CH3)2NNH2(g) → (CH3)2NNH2*", "times": "22/3", "rev-vdW-DF2": [-1.78, 0.0, 5.0, 5.0, 4.9], "r²SCAN+rVV10": [-1.97, 0.0, 5.0, 5.0, 4.9], "optB88-vdW": [-1.8, 0.0, 5.0, 5.0, 4.9], "RPBE": [-0.61, 0.0, 5.0, 4.8, 4.2]}, {"step": "(CH3)2NNH2* → N(CH3)2* + NH2*", "times": "22/3", "rev-vdW-DF2": [-2.32, 0.34, 10.8, 11.3, 11.7], "r²SCAN+rVV10": [-2.42, 0.45, 9.6, 10.3, 10.8], "optB88-vdW": [-2.35, 0.29, 11.3, 11.7, 12.0], "RPBE": [-2.22, 0.32, 10.9, 11.4, 11.8], "bonds_at_the_saddle": "N–N 1.84 Å", "log10_prefactor": 14.3}, {"step": "N(CH3)2* → CH3NCH2* + H*", "times": "22/3", "rev-vdW-DF2": [-0.8, 0.67, 7.1, 8.1, 8.8], "r²SCAN+rVV10": [-0.91, 0.65, 7.3, 8.3, 8.9], "optB88-vdW": [-0.7, 0.78, 5.9, 7.1, 8.0], "RPBE": [-0.68, 0.76, 6.1, 7.3, 8.1], "bonds_at_the_saddle": "C–H 1.40 Å", "log10_prefactor": 14.0}, {"step": "CH3NCH2* → CH3NCH2(g)", "times": "22/3", "rev-vdW-DF2": [2.67, 2.67, -10.3, -5.4, -2.0], "r²SCAN+rVV10": [2.92, 2.92, -13.1, -7.7, -4.0], "optB88-vdW": [2.59, 2.59, -9.5, -4.8, -1.5], "RPBE": [1.6, 1.6, 1.0, 3.9, 5.9], "log10_prefactor": 18.0}, {"step": "C2* → 2 C*", "times": "11/3", "values": "as above"}, {"step": "NH2* → NH* + H*", "times": "22/3", "rev-vdW-DF2": [-0.92, 0.52, 9.3, 10.0, 10.5], "r²SCAN+rVV10": [-1.03, 0.5, 9.5, 10.1, 10.6], "optB88-vdW": [-0.89, 0.59, 8.5, 9.3, 9.9], "RPBE": [-0.81, 0.62, 8.2, 9.1, 9.7], "bonds_at_the_saddle": "N–H 1.27 Å", "log10_prefactor": 14.5}, {"step": "NH* → H* + N*", "times": "22/3", "rev-vdW-DF2": [-0.2, 1.16, 2.6, 4.5, 5.9], "r²SCAN+rVV10": [-0.25, 1.21, 2.1, 4.1, 5.5], "optB88-vdW": [-0.2, 1.22, 2.0, 4.0, 5.4], "RPBE": [-0.2, 1.19, 2.4, 4.3, 5.7], "bonds_at_the_saddle": "N–H 1.30 Å", "log10_prefactor": 14.8}, {"step": "C* + H* → CH*", "times": "22/3", "values": "as above"}, {"step": "CH* + N* → HCN*", "times": "22/3", "rev-vdW-DF2": [0.62, 1.64, -4.7, -1.6, 0.6], "r²SCAN+rVV10": [0.73, 1.78, -6.2, -2.9, -0.5], "optB88-vdW": [0.67, 1.66, -4.9, -1.8, 0.4], "RPBE": [0.67, 1.67, -5.0, -1.9, 0.3], "bonds_at_the_saddle": "C–N 1.87 Å", "log10_prefactor": 12.8}, {"step": "HCN* → HCN(g)", "times": "22/3", "rev-vdW-DF2": [3.36, 3.36, -18.3, -12.1, -7.8], "r²SCAN+rVV10": [3.65, 3.65, -21.4, -14.7, -10.0], "optB88-vdW": [3.23, 3.23, -16.9, -11.0, -6.8], "RPBE": [2.58, 2.58, -9.9, -5.2, -1.9], "log10_prefactor": 17.4}]}]}, "competing_reactions": {"fastest_steps_of_each_reactant_and_ligand": {"Mo(PhEt)2*": [{"step": "Mo(PhEt)2* → Mo(cyclo[C(CHCH3)CHCHCHCHCH])(PhEt)* + H*", "values": "as above"}, {"step": "Mo(PhEt)2* → Mo(PhEt)* + PhEt*", "note": "Its top isn't a converged saddle, but is held where a learned potential's was.", "rev-vdW-DF2": [-3.34, 1.6, 3.4, 4.7], "r²SCAN+rVV10": [-3.56, 1.04, 2.1, 3.8, 5.1], "optB88-vdW": [-3.21, 1.09, 1.4, 3.3, 4.6], "RPBE": [-2.56, 1.12, 1.1, 3.1, 4.4], "log10_prefactor": 12.9}, {"step": "Mo(PhEt)2* → Mo(PhEt)2(g)", "rev-vdW-DF2": [2.2, 2.2, -5.5, -1.3, 1.5], "r²SCAN+rVV10": [2.51, 2.51, -8.9, -4.1, -0.8], "optB88-vdW": [2.11, 2.11, -4.5, -0.5, 2.2], "RPBE": [-0.21, 0.0, 13.0, 13.1, 13.1], "log10_prefactor": 18.0}], "(CH3)2NNH2*": [{"step": "(CH3)2NNH2* → N(CH3)2* + NH2*", "values": "as above"}, {"step": "(CH3)2NNH2* → CH3N(CH2)NH2* + H*", "rev-vdW-DF2": [-0.79, 0.5, 8.8, 9.4, 9.9], "r²SCAN+rVV10": [-0.89, 0.52, 8.5, 9.3, 9.8], "optB88-vdW": [-0.68, 0.58, 7.9, 8.7, 9.3], "RPBE": [-0.56, 0.63, 7.3, 8.2, 8.9], "bonds_at_the_saddle": "C–H 1.43 Å", "log10_prefactor": 13.8}, {"step": "(CH3)2NNH2* → (CH3)2NNH2(g)", "rev-vdW-DF2": [1.78, 1.78, -0.2, 3.0, 5.1], "r²SCAN+rVV10": [1.97, 1.97, -2.2, 1.3, 3.7], "optB88-vdW": [1.8, 1.8, -0.4, 2.7, 4.9], "RPBE": [0.61, 0.61, 12.3, 13.1, 13.1], "log10_prefactor": 18.6}], "PhEt*": [{"step": "PhEt* → cyclo[C(CHCH3)CHCHCHCHCH]* + H*", "rev-vdW-DF2": [-0.7, 0.19, 11.7, 11.8, 12.0], "r²SCAN+rVV10": [-0.85, 0.17, 11.9, 12.0, 12.1], "optB88-vdW": [-0.59, 0.24, 11.2, 11.4, 11.6], "RPBE": [-0.3, 0.37, 9.7, 10.3, 10.6], "bonds_at_the_saddle": "C–H 1.47 Å", "log10_prefactor": 13.5}, {"step": "PhEt* → PhEt(g)", "rev-vdW-DF2": [2.65, 2.65, -10.4, -5.4, -2.0], "r²SCAN+rVV10": [2.95, 2.95, -13.6, -8.0, -4.2], "optB88-vdW": [2.48, 2.48, -8.6, -3.9, -0.7], "RPBE": [0.8, 0.8, 9.3, 10.8, 11.9], "log10_prefactor": 17.9}]}, "the_precursor_alone": {"about": "One dose and purge of the precursor on the clean face at 400 °C, in rev-vdW-DF2's simulation.", "gases_given_off_less_taken_up_per_nm2": {"H2(g)": 9.1, "Mo(PhEt)2(g)": -0.94, "cyclo[C(CCH)CHCHCHCHCH](g)": 0.095}, "left_on_each_nm2": {"C2*": 6.7, "C*": 0.86}, "one_of_its_routes": "Mo(PhEt)2(g) → Mo(s) + 10 H2(g) + 8 C2*", "steps": [{"step": "Mo(PhEt)2(g) → Mo(PhEt)2*", "values": "as above"}, {"step": "Mo(PhEt)2* → Mo(cyclo[C(CHCH3)CHCHCHCHCH])(PhEt)* + H*", "values": "as above"}, {"step": "Mo(cyclo[C(CHCH3)CHCHCHCHCH])(PhEt)* → Mo(PhEt)* + cyclo[C(CHCH3)CHCHCHCHCH]*", "values": "as above"}, {"step": "Mo(PhEt)* → Mo(cyclo[C(CHCH3)CHCHCHCHCH])* + H*", "values": "as above"}, {"step": "Mo(cyclo[C(CHCH3)CHCHCHCHCH])* → Mo* + cyclo[C(CHCH3)CHCHCHCHCH]*", "values": "as above"}, {"step": "cyclo[C(CHCH3)CHCHCHCHCH]* → cyclo[C(CHCH2)CHCHCHCHCH]* + H*", "times": "2", "values": "as above"}, {"step": "cyclo[C(CHCH2)CHCHCHCHCH]* → cyclo[C(CHCH)CHCHCHCHCH]* + H*", "times": "2", "values": "as above"}, {"step": "cyclo[C(CHCH)CHCHCHCHCH]* → cyclo[C(CCH)CHCHCHCHCH]* + H*", "times": "2", "values": "as above"}, {"step": "cyclo[C(CCH)CHCHCHCHCH]* → cyclo[C(CCH)CCHCHCHCH]* + H*", "times": "2", "values": "as above"}, {"step": "cyclo[C(CCH)CCHCHCHCH]* → cyclo[C(C)CCHCHCHCH]* + CH*", "times": "2", "values": "as above"}, {"step": "cyclo[C(C)CCHCHCHCH]* → CCHCHCHCHCC*", "times": "2", "values": "as above"}, {"step": "CCHCHCHCHCC* → CCHCHCCHCC* + H*", "times": "2", "values": "as above"}, {"step": "CCHCHCCHCC* → CHCCHCC* + CHC*", "times": "2", "values": "as above"}, {"step": "CHCCHCC* → CHCCH* + C2*", "times": "2", "values": "as above"}, {"step": "CHCCH* → CHC* + CH*", "times": "2", "values": "as above"}, {"step": "CHC* → C2* + H*", "times": "4", "values": "as above"}, {"step": "CH* → C* + H*", "times": "4", "rev-vdW-DF2": [-0.01, 1.11, 2.3, 4.2, 5.5], "r²SCAN+rVV10": [-0.03, 1.18, 1.5, 3.5, 4.9], "optB88-vdW": [0.04, 1.17, 1.6, 3.6, 5.0], "RPBE": [0.16, 1.24, 0.9, 3.0, 4.5], "bonds_at_the_saddle": "C–H 1.53 Å", "log10_prefactor": 13.9}, {"step": "2 C* → C2*", "times": "2", "rev-vdW-DF2": [-0.13, 1.65, -4.3, -1.3, 0.9], "r²SCAN+rVV10": [-0.1, 1.72, -5.0, -1.9, 0.4], "optB88-vdW": [-0.21, 1.57, -3.5, -0.6, 1.4], "RPBE": [-0.35, 1.39, -1.5, 1.1, 2.8], "bonds_at_the_saddle": "C–C 2.06 Å", "log10_prefactor": 13.2}, {"step": "2 H* → H2*, with no saddle by assumption", "times": "10", "note": "Many starts of H2* fell apart as they relaxed on the learned potential PET-MAD, so the simulation lets it split and rejoin with no saddle, beside any path that has one. DFT didn't test that.", "reaction_energy_eV": {"rev-vdW-DF2": 1.01, "r²SCAN+rVV10": 1.13, "optB88-vdW": 0.99, "RPBE": 0.95}}, {"step": "H2* → H2(g)", "times": "10", "rev-vdW-DF2": [0.4, 0.4, 10.5, 11.1, 11.6], "r²SCAN+rVV10": [0.49, 0.49, 9.5, 10.3, 10.9], "optB88-vdW": [0.35, 0.35, 11.0, 11.6, 11.9], "RPBE": [0.21, 0.21, 12.6, 12.8, 13.0], "log10_prefactor": 14.7}, {"step": "Mo* → Mo(s)", "values": "as above"}]}, "by_thermodynamics": {"about": "Each reactant's most favourable overall reaction by itself or with the film, whatever its rate, among the calculated solids and this network's gases, by rev-vdW-DF2's free energy at 300 °C.", "Mo(PhEt)2": {"reaction": "31 Mo(s) + Mo(PhEt)2(g) → 16 Mo2C(s) + 10 H2(g)", "electronic energy, and free energy at 200, 300 and 400 °C with each gas at 1 bar, in eV": {"rev-vdW-DF2": [-8.81, -16.41, -17.45, -18.54], "r²SCAN+rVV10": [-7.02, -14.62, -15.66, -16.75], "optB88-vdW": [-8.04, -15.63, -16.67, -17.76], "RPBE": [-4.61, -12.21, -13.25, -14.34]}, "agreement": "The functionals agree on the sign at 300 °C, where they differ by up to 4.20 eV, or 27% of its mean size."}, "(CH3)2NNH2": {"reaction": "8 Mo(s) + (CH3)2NNH2(g) → 2 Mo2C(s) + 2 Mo2N(s) + 4 H2(g)", "electronic energy, and free energy at 200, 300 and 400 °C with each gas at 1 bar, in eV": {"rev-vdW-DF2": [-3.04, -5.58, -5.91, -6.26], "r²SCAN+rVV10": [-2.55, -5.09, -5.43, -5.77], "optB88-vdW": [-3.06, -5.6, -5.93, -6.28], "RPBE": [-1.41, -3.95, -4.28, -4.63]}, "agreement": "The functionals agree on the sign at 300 °C, where they differ by up to 1.65 eV, or 31% of its mean size."}}, "decomposition_in_the_gas": {"method": "Single points in Gaussian bases in our DFT code, on PBE0-D3(BJ) structures, for the single steps that a search with the learned potential OrbMol-v2 found likeliest. Saddles have transition-state theory's rates, and bonds that break without one a ceiling, from rejoining at every collision. The rates are for 10 Pa of the vapour in 100 Pa of N2, and are forward ones alone, so less is lost where the products rejoin. Surfaces, chains and routes of several steps aren't counted, and can be far faster. Against 5 measured rates of silanes' and aluminium alkyls' eliminations at high pressure, the rates were off by a mean factor of 18.1 in ωB97M-V, 19.8 in PBE0-D3(BJ) and 86.0 in r²SCAN-D4. As free-energy barriers, in ωB97M-V, 8 differences between them of over 0.2 eV (0.68 on average) were 29% off, and 100% had the right sign. So ωB97M-V missed our pass mark (tenfold, with differences under 50% off and 85% right in sign). No transition metal's rate was checked, nor the slowing at low pressure. These rates aren't in the simulation.", "Mo(PhEt)2": {"fastest_at_400_°C": "Mo(PhEt)2 → Mo(cyclo[C(CH2)CHCHCHCHCH])(PhEt) + CH3", "log10 of a ceiling on the calculated channels' forward rate per second at 200, 300 and 400 °C": {"ωB97M-V": [-14.9, -8.8, -4.5], "PBE0-D3(BJ)": [-14.3, -8.4, -4.2], "r²SCAN-D4": [-11.4, -6.0, -2.1], "ωB97M(2)": [-17.5, -11.0, -6.4]}}, "(CH3)2NNH2": {"fastest_at_400_°C": "(CH3)2NNH2 → N(CH3)2 + NH2", "log10 of a ceiling on the calculated channels' forward rate per second at 200, 300 and 400 °C": {"ωB97M-V": [-9.6, -4.9, -1.7], "PBE0-D3(BJ)": [-8.5, -4.0, -1.1], "r²SCAN-D4": [-6.3, -2.5, 0.1], "ωB97M(2)": [-10.2, -5.3, -2.0], "CCSD(T)": [-9.4, -4.7, -1.6]}}}}, "simulated_growth": {"about": "Simulated every 25 °C. Growth is the metal's atoms a nm² in the last cycle, and counts from 0.15. It's unlimited, as in chemical vapour deposition, if it's over 30 or if a dose of the precursor by itself still deposits over a quarter as much after 200 to 1,900 s of it, on the shared steps, which lack any traps or routes that this cycle's add. That deposit may then still be changing, by tenfold or more. What one reactant deposits otherwise is named at about that share, and etching is a net loss of the metal. Such rates assume an endless supply of gas. Self-limited growth needn't be saturated, since the cycle may clear the residues that stop a reactant by itself. A window is where growth is self-limited, the metal's share of the deposit is within 9 at.% of the film's, the precursor doesn't go on depositing with its residues, and no foreign solid is named. One is named only if it's favoured at the end of every dose (in unlimited growth, of the precursor's), among the elements and the incomplete set of compounds, nearly all binary, that were calculated. The face also has to hold over one atom a nm² of each of its foreign elements, even if only in whole ligands, so a solid may be favoured within a window too. Of several, the one that gains most for each of its atoms is named, though another may be more stable. All four functionals put every checked deposition from a halide, a carbonyl or RuO4 too far uphill, by about half of its enthalpy's mean size, so a lack of growth, or etching, may be false even where they agree.", "doubt": "The precursor's carbon has no sink in the model's main runs, so any that stays shuts the face, and limits the growth by assumption. A lack of deposition by the precursor alone, or a window's upper end, is therefore no sign that it's stable. In the other limit, if its carbon can also become graphite with no barrier, which may be too easy, the precursor alone first goes on depositing at 200 °C in rev-vdW-DF2. Only bare C atoms and chains become graphite, so any other fragments can jam the face, and delay that by over 100 K. Near or below the simulated amounts of C*, DFT's layers rebuild the face or react, so their saturation is unsure, and a real face may go on reacting.", "rev-vdW-DF2": {"outcomes": {"50 °C": "no growth of Mo, with solid MoC favoured", "75 to 625 °C": "no growth of Mo, with solid C favoured", "650 °C": "no growth of Mo, with solid C favoured; the precursor by itself deposits more if its residues can form MoC"}, "°C": [100, 150, 200, 250, 300, 350, 400], "Mo in a cycle": [0, 0, 0, 0, 0, 0, 0], "Mo from the precursor alone, with no sink for its carbon": [0, 0, 0, 0, 0, 0, 0], "Mo from the precursor alone, if its residues can form solids, and its carbon graphite, with no barrier": [0, 0, 0.9, 5.1, 77, 740, 2900], "C left in broken ligands by its first dose": [19, 19, 19, 18, 14, 14, 14], "at_400_°C_where_the_cycles_give_no_growth": {"left_on_each_nm2": {"C2*": 6.7, "C*": 0.86, "N*": 0.44}}}, "r²SCAN+rVV10": {"outcomes": {"50 to 75 °C": "no growth of Mo, with solid MoC favoured", "100 to 650 °C": "no growth of Mo, with solid C favoured"}, "°C": [100, 150, 200, 250, 300, 350, 400], "Mo in a cycle": [0, 0, 0, 0, 0, 0, 0], "Mo from the precursor alone, with no sink for its carbon": [0, 0, 0, 0, 0, 0, 0], "Mo from the precursor alone, if its residues can form solids, and its carbon graphite, with no barrier": [0, 0, 0.012, 1.3, 8.1, 100, 700], "C left in broken ligands by its first dose": [20, 20, 20, 20, 18, 14, 14], "at_400_°C_where_the_cycles_give_no_growth": {"left_on_each_nm2": {"C2*": 6.9, "C*": 0.39, "N*": 0.14}}}, "optB88-vdW": {"outcomes": {"50 to 600 °C": "no growth of Mo, with solid C favoured", "625 to 650 °C": "no growth of Mo, with solid C favoured; the precursor by itself deposits more if its residues can form MoC"}, "°C": [100, 150, 200, 250, 300, 350, 400], "Mo in a cycle": [0, 0, 0, 0, 0, 0, 0], "Mo from the precursor alone, with no sink for its carbon": [0, 0, 0, 0, 0, 0, 0], "Mo from the precursor alone, if its residues can form solids, and its carbon graphite, with no barrier": [0, 0, 1.1, 6.1, 95, 870, 2900], "C left in broken ligands by its first dose": [19, 19, 19, 16, 14, 14, 14], "at_400_°C_where_the_cycles_give_no_growth": {"left_on_each_nm2": {"C2*": 6.6, "N*": 1.7, "C*": 1.0}}}, "RPBE": {"outcomes": {"50 °C": "no growth of Mo, with solid Mo2C favoured", "75 to 150 °C": "no growth of Mo, with solid C favoured", "175 to 500 °C": "no growth of Mo, with solid Mo2C favoured", "525 to 650 °C": "no growth of Mo, with solid C favoured"}, "°C": [100, 150, 200, 250, 300, 350, 400], "Mo in a cycle": [0, 0, 0, 0, 0, 0, 0], "Mo from the precursor alone, with no sink for its carbon": [0, 0, 0, 0, 0, 0, 0], "Mo from the precursor alone, if its residues can form solids, and its carbon graphite, with no barrier": [0, 0, 0, 0, 0, 0, 0], "C left in broken ligands by its first dose": [0, 0, 0, 0, 0, 0, 0], "at_400_°C_where_the_cycles_give_no_growth": {"left_on_each_nm2": {"N*": 7.5, "C2*": 3.7, "C*": 0.63}}}, "rev-vdW-DF2, if every adsorbate crowds every other": {"50 to 125 °C": "no growth of Mo, with solid MoC favoured", "150 to 575 °C": "no growth of Mo, with solid C favoured", "600 to 650 °C": "no growth of Mo, with solid C favoured; the precursor by itself deposits more if its residues can form MoC"}}, "one_simulated_cycle": {"about": "Cycle 100 of rev-vdW-DF2's simulation at 400 °C, on each nm². Only the largest amounts are given.", "doses": [{"dose": "Mo(PhEt)2", "gases_given_off_less_taken_up": {}, "left_after_its_purge": {"C2*": 6.7, "C*": 0.86, "N*": 0.44}}, {"dose": "(CH3)2NNH2", "gases_given_off_less_taken_up": {}, "left_after_its_purge": {"C2*": 6.7, "C*": 0.86, "N*": 0.44}}]}, "simulated_window_up_to_400_°C": {"rev-vdW-DF2": "none", "r²SCAN+rVV10": "none", "optB88-vdW": "none", "RPBE": "none", "agreement": "No functional has one.", "rev-vdW-DF2, if every adsorbate crowds every other": "none"}}